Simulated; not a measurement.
{"defect": "a dangling bond on Si, backed by two Si and one O", "passivant": "O", "place": "0.6 Å into the Si from interface 2, the lower (001) face of Si under Al₂O₃", "stack": "Al₂O₃ on Si(001)", "series": ["one dangling bond's passivants (at H120, a dangling bond on Si, backed by two Si and one O) in a stack of Al₂O₃ on Si(001), by the passivant", "O on the dangling bonds in a stack of Al₂O₃ on Si(001)"], "model": "The clean cell has 255 atoms and is 10.9 × 10.9 Å in the plane. It repeats 17 Å of Si and 15 Å of amorphous Al₂O₃, with no vacuum. The cell is a periodic stack of 17 Å of Si(001), at its own r²SCAN lattice in the plane, and 15 Å of amorphous Al₂O₃, of about 3.2 g/cm³. The channel's two faces have 24 Si–O and 4 Si–H bonds, and 2 Si–Si between their own atoms. The film has just enough oxygen to close every shell. The learned potentials NEP89 and PET-MAD melted the film and cooled it over about 110 ps, with restraints that kept the faces' chosen bonds, the layers and a small dipole, and kept it from crystallising. It was chosen from several such quenches for a clean gap and a weak field in the channel, in r²SCAN. r²SCAN made and undid 12 defects in it, to let it settle, and relaxed its atoms and its period. A real interface has many local structures, and this is only one model. The disorder of so small a cell leaves a built-in field of about 0.7 V/nm in the film, in HSE06, which shifts its levels with depth.", "method": "Plane-wave PAW DFT in our DFT code, with waves that fade out about a cutoff of 510 eV and end at 561, the one k-point (¼, ¼, ¼) and 0.01 eV of Gaussian smearing. The meta-GGA r²SCAN and the screened hybrid HSE06 each relaxed all the atoms, at a fixed lattice. The learned potential PET-MAD, which knows no charge, relaxed 11 starts of the bare defect and 42 with the passivant, and proposed their forms. Rough neutral single points, and then the relaxed states' orbitals, suggested which charges could be stable with the Fermi level between about -1.6 and 2.0 eV on HSE06's scale below. No charge past ±4 was tried, nor past ±2 in a cell that differs from the clean one only by an O atom or an added H. r²SCAN relaxed the likeliest forms, and any that were built by rule, with the charge +1, 0 or −1 when bare and 0 or −1 with the passivant. In each charge that the passivated one held, it also relaxed any new form among the lowest two that another learned potential found from those forms and 32 or more distortions. For the passivated defect that search had two rounds, whose starts and forms are counted together, repeats included. The second had more and other distortions, and handed up to twice as many forms to r²SCAN. HSE06 relaxed the lowest of them, and further starts. Each charge's lowest state was then solved again with a free spin and a search for lower electronic states. A charge counts only if it stays at the defect, and its periodic images are removed by this study's own solution of Komsa and Pasquarello's model for layered dielectrics. The single points are only of the charges that HSE06 holds. So small a cell can't show a shallow level. A layer's band edges are calculated apart, in the same functional on a k-mesh, and lined up by the potential at its inner atoms. They are the bulk material's, and lack a thin layer's confinement, though a monolayer's are those of the lone sheet. A crystal's have r²SCAN's shift from spin–orbit coupling, which nothing else has, and a glass's lie in the tails of its bands. No energy has vibrations or temperature.", "known_errors": "Against 10 measured activation energies of H₂'s reaction with dangling bonds and of the H's loss, with zero-point terms, HSE06 was 0.35 eV off on average (16% of their size). That missed our marks, but beat predicting no change between like cases. The others' mean misses were: HISS 0.36 eV (17%), r²SCAN 0.39 eV (18%). At the Si and Ge of a channel, its barriers counted from H₂ in the gas were on average 0.33 eV too low (21%), and its energies to free an H atom 0.48 eV too high (18%). Some of the measured barriers count from H₂ dissolved in the oxide, which could move that first error by 0.1 eV (6%) either way. Those are all in Si, SiGe, SiC or SiO₂, and no other material's, passivant's or step's energy was checked. r²SCAN's anharmonic X–H stretches were on average 2.6% from 12 measured ones, some of them on free surfaces. That failed our check, as it did no better between like cases than predicting no change. Against 10 measured levels of dangling bonds at Si and SiC under SiO₂, HSE06 was 0.58 eV off on average (28% of the gap). That failed our check, as it did no better between like cases than predicting no change. On Si its +1/0 levels were on average 0.31 eV too low (28%), and its 0/−1 levels 0.13 eV too high (12%). On SiC those of a C adatom over a second-layer C, which may not be the measured centre, were 2.01 eV too high (62%). Against 46 measured levels of main-group defects in bulk crystals, placed in the middle of such stacks' channels, HSE06 gave a value for 43, and was 0.13 eV off on average (7% of the gap). That missed our marks, but beat predicting no change between like cases. Against 24 measured levels of transition metals placed likewise, HSE06 was 0.18 eV off on average (13% of the gap). That passed our check. Against 9 measured levels in insulators, which are less surely assigned, HSE06 gave a value for 7, and was 0.54 eV off on average (8% of the insulator's calculated gap), mostly too low. That missed our marks, but beat predicting no change between like cases. Against 36 measured valence offsets at insulators, HSE06 was 0.73 eV off on average (36% of their size), mostly too low. That missed our marks, but beat predicting no change between like cases. HSE06's isotropic hyperfine couplings were a median of 22% from 9 measured ones. That missed our marks, but beat predicting no change between like cases. This stack's HSE06 barrier for holes from Si into amorphous Al₂O₃, as a mean over its interfaces, is 0.44 eV (14%) under the median of 4 laboratories' measurements, which span 0.8 eV. This stack's HSE06 barrier for electrons from the valence edge of Si into amorphous Al₂O₃, as a mean over its interfaces, is 0.74 eV (22%) under the median of 2 laboratories' measurements. A 4×4 k-mesh moved r²SCAN's formation energies of seven defects by up to 0.03 eV (about 1%) in a stack on Si that is 12 Å wide, and a Si vacancy's by 0.18 eV (about 5%) in one of 11 Å. The search for forms had one round unless the method says two, and it can miss a lower one, above all in a glass. After one round, a harder search put some charge over 0.1 eV lower in r²SCAN in 18 of 70 random defects, by 0.55 eV on average (19% of those formation energies) and up to 1.3. After two, a third round did so in 8 of 50 others, by 0.47 eV on average (23% of those formation energies) and up to 1.0. A state with fewer than two unpaired electrons had our DFT code's light search for lower electronic states, and its standard one lowered none of 180 such states. In 139 defects, VASP's r²SCAN levels on the same structures differed by 0.02 eV on average (0.8% of the first layer's HSE06 gap). In 73 cases drawn at random, a wider search from another seed found a passivated form over 0.1 eV lower in r²SCAN for 21, by up to 3.44 eV (74% of its binding energy). In 69 cases, VASP's r²SCAN binding energy on the same structures differed by 0.03 eV on average (0.5%).", "notes": ["The stack was built round an H atom at this site, so a larger passivant may have less room than one that was there as the insulator grew.", "In each charge the search preferred forms in which the passivant stays as a cap on that atom. One with other bonds can be lower.", "In HSE06 the passivant isn't only a cap, as it also bonds to other atoms: in charge −1, Al145. Such a charge's energies aren't those of one bond.", "Bare: In charge 0 the atoms ended in different forms in HSE06 and r²SCAN, so part of their difference is one of structure.", "With the passivant: Other charges were tried only in r²SCAN, which gave none that HSE06 took up. This cell can't show a shallow level.", "With the passivant: The defect may have further levels in its own layer's wider gap, since a charge whose orbital lies in the bands of Si can't be kept on it here."], "conventions": "Edges, levels and orbitals count from each functional's own valence edge of Si, where that layer comes nearest to the bare defect. A built-in field makes that edge vary with depth, which moves any energy that changes the charge. A binding energy is what it takes to remove the passivant, and a reaction energy is negative where passivation gives energy off. An energy at an edge or at mid-gap has the Fermi level there in Si, and each defect in its lowest held charge. Atoms keep their numbers in the clean stack, added ones follow those, and z runs across the layers. Each near atom is at its periodic image nearest the defect, so a bond may cross the cell's edge. An IAO charge is an atom's charge in our DFT code's intrinsic atomic orbitals.", "band_edges_eV": {"HSE06": {"Si": {"valence": 0.0, "conduction": 1.13}, "amorphous Al₂O₃": {"valence": -3.43, "conduction": 2.01}}, "HISS": {"Si": {"valence": 0.0, "conduction": 1.41}, "amorphous Al₂O₃": {"valence": -3.88, "conduction": 2.63}}, "TASK": {"Si": {"valence": 0.0, "conduction": 1.0}, "amorphous Al₂O₃": {"valence": -3.11, "conduction": 3.01}}, "r²SCAN": {"Si": {"valence": 0.0, "conduction": 0.76}, "amorphous Al₂O₃": {"valence": -2.83, "conduction": 1.54}}, "G₀W₀ from HSE06, in the bulk crystal, on HSE06's scale, with no like correction to the defect's levels": {"known_error": "G₀W₀'s edges aren't shown to be better than the hybrids'. It has no vertex terms or vibrations, its gap of Si is 1.41 eV, or 26% over the 1.12 measured at room temperature, and a start from r²SCAN made seven crystals' gaps 6 to 15% narrower.", "Si": {"valence": -0.55, "conduction": 0.86}}}, "binding_energy_eV": {"against a free O atom": {"with both in charge −1": {"HSE06": 7.53, "HISS": 7.69, "r²SCAN": 7.76}, "at the valence edge": {"HSE06": 6.72, "HISS": 6.5, "r²SCAN": 7.47}, "at mid-gap": {"HSE06": 7.53, "HISS": 7.61, "r²SCAN": 7.76}, "at the conduction edge": {"HSE06": 7.53, "HISS": 7.69, "r²SCAN": 7.76}}}, "reaction_energy_at_mid-gap_eV": {"exchanging atoms with O₂ molecules": {"HSE06": -4.81, "HISS": -5.08, "r²SCAN": -4.93}, "from H₂O, giving off H₂": {"HSE06": -2.2, "HISS": -2.32, "r²SCAN": -2.44}}, "effect on the gap of Si": {"bare, it has a deep level in the gap; with the passivant, it has the charge −1 across the gap, as a fixed charge or an ionised acceptor": ["HSE06", "HISS", "r²SCAN"]}, "lowest_held_charges_as_the_Fermi_level_rises_through_that_gap": {"bare": {"HSE06": ["+1", "0", "−1"], "HISS": ["+1", "0", "−1"], "TASK": ["+1", "0", "−1"], "r²SCAN": ["0", "−1"]}, "passivated": {"HSE06": ["−1"], "HISS": ["−1"], "r²SCAN": ["−1"]}}, "charge_transition_levels_eV": {"bare": {"+1/0": {"HSE06": 0.31, "HISS": 0.41, "TASK": 0.02, "r²SCAN": 0.0}, "0/−1": {"r²SCAN": 0.28}}, "passivated": "No deep level was found."}, "agreement_of_the_functionals": {"spread_of_the_binding_energy_at_mid-gap": "0.23 eV, or 3% of HSE06's binding energy", "all_give_the_reaction_with_the_elements_one_sign": true, "all_give_one_effect_on_the_gap": true}, "bare_at_mid-gap_in_HSE06": [{"charge": "−1", "net_spin_moment_mu_B": 0, "atoms": [{"atom": "Si2", "bonds_angstrom": {"O116": 1.956, "Si10": 2.356, "Si9": 2.423}, "bond_angles_degrees": [99.6, 102.7, 105.2], "iao_charge": 0.13, "iao_charge_in_the_clean_stack": 0.67}, {"atom": "Al132", "bonds_angstrom": {"O236": 1.829, "O164": 1.852, "O178": 1.899, "O198": 1.911, "O201": 1.945}, "iao_charge": 1.3, "iao_charge_in_the_clean_stack": 1.29}, {"atom": "O186", "bonds_angstrom": {"Al212": 1.76, "Al174": 1.781, "Al168": 2.15}, "bond_angles_degrees": [87.3, 110.5, 162.2], "iao_charge": -0.9, "iao_charge_in_the_clean_stack": -0.9}, {"atom": "O152", "bonds_angstrom": {"Al145": 1.751, "Al162": 1.832, "Al172": 1.845}, "bond_angles_degrees": [94.4, 109.8, 142.2], "iao_charge": -0.91, "iao_charge_in_the_clean_stack": -0.87}, {"atom": "Al253", "bonds_angstrom": {"O247": 1.76, "O165": 1.81, "O147": 1.823, "O116": 1.871}, "bond_angles_degrees": [91.1, 101.3, 113.8, 115.8, 115.8, 119.9], "iao_charge": 1.35, "iao_charge_in_the_clean_stack": 1.37}, {"atom": "O227", "bonds_angstrom": {"Al181": 1.768, "Al226": 1.775, "Al162": 1.941}, "bond_angles_degrees": [105.8, 115.3, 135.6], "iao_charge": -0.9, "iao_charge_in_the_clean_stack": -0.88}], "new_bonds_angstrom": {"O116–Al253": 1.87}, "broken_bonds_angstrom": {"Al132–O186": 2.41, "O152–Al253": 2.95, "O227–Al253": 3.24}, "largest_move_of_a_host_atom_angstrom": {"within 5 Å": 1.01, "beyond": 0.24}, "localised_orbitals": [{"eV": -0.06, "spin": "both", "filling": 1.0, "share_on_the_near_atoms": 0.75, "largest_shares": {"Si2": 0.41, "Si10": 0.1, "Si9": 0.06}}], "included_correction_for_periodic_images_eV": -0.04}], "passivated_in_HSE06": [{"charge": "−1", "net_spin_moment_mu_B": 0, "atoms": [{"atom": "O256", "bonds_angstrom": {"Si2": 1.615, "Al145": 1.832}, "bond_angles_degrees": [138.4], "iao_charge": -0.9}, {"atom": "Si2", "bonds_angstrom": {"O256": 1.615, "O116": 1.67, "Si10": 2.36, "Si9": 2.377}, "bond_angles_degrees": [101.2, 103.1, 105.8, 111.6, 114.6, 119.0], "iao_charge": 1.09, "iao_charge_in_the_clean_stack": 0.67}], "new_bonds_angstrom": {"Si2–O256": 1.62, "Al145–O256": 1.83, "Al151–O203": 1.93}, "largest_move_of_a_host_atom_angstrom": {"within 5 Å": 0.71, "beyond": 0.94}, "included_correction_for_periodic_images_eV": 0.02, "near_atoms_angstrom": {"Si2": [-0.35, 0.41, 0.6], "O256": [0.35, -0.41, -0.6], "O116": [-1.48, 1.59, 0.23], "Al145": [-0.04, -0.93, -2.31], "O147": [-1.56, 0.15, -2.05], "Si9": [-1.54, -1.03, 2.07], "Si10": [1.15, 1.63, 1.96], "O119": [-2.54, -2.33, -0.74], "Al182": [-3.06, -0.69, -1.66], "Al253": [-1.12, 1.49, -3.11], "O217": [1.61, -1.37, -2.96], "O176": [-0.93, -2.41, -2.69], "Si3": [-2.68, 2.65, 0.65], "Si1": [-3.17, -2.09, 0.79], "O152": [-0.09, 0.14, -3.96], "O179": [2.67, 1.05, -2.88], "Al163": [-1.4, -3.54, -1.45], "O123": [2.71, -2.95, -0.98], "Si20": [-0.22, 2.95, 3.38]}}], "higher_forms_with_the_passivant": {"charge −1": {"r²SCAN": [{"eV_higher": 0.23, "net_spin_moment_mu_B": 0, "new_bonds_angstrom": {"Si2–O256": 1.62, "Al145–O256": 1.74, "Al151–O203": 1.82}, "broken_bonds_angstrom": {"Al145–O152": 2.88, "Al151–O176": 3.74}}, {"eV_higher": 0.41, "net_spin_moment_mu_B": 0, "new_bonds_angstrom": {"Si2–O256": 1.62, "Al253–O256": 1.87}, "broken_bonds_angstrom": {"Al132–O186": 2.46}}]}}, "charges_tried_and_not_held_with_the_passivant": {"r²SCAN": {"0": "a hole lay in the stack's own filled states, wholly or in part"}}, "run_times": ["r²SCAN relaxation in our DFT code, 12 runs (254 to 255 atoms): 63 to 571 s each on 16 vCPUs (AMD EPYC, Intel Xeon).", "search of the defect's forms with the learned potential PET-MAD, 3 runs (254 to 255 atoms): 313 to 580 s each on 16 vCPUs (AMD EPYC).", "r²SCAN single point with a search for lower states in our DFT code, 4 runs (254 to 255 atoms): 123 to 376 s each on 16 vCPUs (AMD EPYC, Intel Xeon).", "r²SCAN rough single points on the proposed forms in our DFT code, 3 runs (254 to 255 atoms): 73 to 103 s each on 16 vCPUs (AMD EPYC, Intel Xeon).", "HSE06 relaxation in our DFT code (255 atoms): 289 s on 16 vCPUs (AMD EPYC).", "HSE06 single point with a search for lower states in our DFT code (255 atoms): 433 s on 32 vCPUs (AMD EPYC).", "HSE06 relaxation in our DFT code, 4 runs (254 atoms): 17 to 23 s each on one H200.", "HSE06 single point with a search for lower states in our DFT code, 3 runs (254 atoms): 29 to 40 s each on one H200.", "HISS single point with a search for lower states in our DFT code, 3 runs (254 atoms): 46 to 69 s each on one H200.", "HISS single point with a search for lower states in our DFT code (255 atoms): 512 s on 32 vCPUs (AMD EPYC).", "TASK single point with a search for lower states in our DFT code, 4 runs (254 to 255 atoms): 87 to 234 s each on 16 vCPUs (AMD EPYC, Intel Xeon).", "r²SCAN relaxation in our DFT code, 5 runs (255 atoms): 11 to 22 s each on one H100.", "relaxations with a learned potential, and not DFT, 2 runs (255 atoms): 11 to 13 s each on one shared H100.", "r²SCAN single point with a search for lower states in our DFT code (255 atoms): 11 s on one H100.", "HSE06 relaxation in our DFT code (255 atoms): 15 s on one H100.", "HSE06 single point with a search for lower states in our DFT code (255 atoms): 33 s on one H100.", "HISS single point with a search for lower states in our DFT code (255 atoms): 49 s on one H100."]}